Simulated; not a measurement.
{"title": "Electromigration: the electrons' wind on Rh as it jumps into a vacancy of RhAl", "method": "Plane-wave PAW DFT, at 570 eV with a Fermi–Dirac smearing of 0.1 eV and no spin–orbit coupling, in a cell of 108 sites at the cold lattice. r²SCAN relaxed this named jump's ends, from shaken starts, and its path, by a nudged elastic band of five images that also tried three routes to the side, and searched its start and top for lower electronic states. Other routes through the crystal weren't searched here. On a spline through that band, and with no further relaxation, 11 images (half of them by symmetry) gave self-consistent Hamiltonians on 4×4×4 k-points, which the program projected on s, p and d orbitals on 2×2×2. The highest energy is that of a parabola through the top three. The wind is from our own script, and not from that program. It sets each Hamiltonian into the infinite crystal, solves for the scattered waves at the Fermi level (broadened by 0.06 eV) to all orders, fills them as a current would with one relaxation time for all, and sums their work on the atom and its yielding neighbours. Between images it interpolates the Hamiltonians by a cubic, and takes more points of that wherever the force peaks. PBEsol, RPBE and LAK take the same path, scaled to each one's own volume of the crystal, and start from the same spin state. This is a jump in the bulk, whereas atoms in a thin line mostly move along its boundaries and faces. LAK's energies aren't given.", "our tests": "From cells of 64 sites to ones of 108 or 125, r²SCAN's K changed by 1 to 11% for the own atoms of Al, Cu and Mo, by 9 µΩ·cm (over half of a value near zero) for Rh's, and by 40% for Ni in NiAl. From about 100 sites to twice as many, it changed by 7% for that jump and by 4% for one of Al in CuAl2. Twice as many images changed it by 2% or less for Mn in Cu and Nb in Al3Nb, by 3 and 12 µΩ·cm (17% and nearly all, of values near zero) for Ir in IrAl and Rh in RhSi, and by 6 to 48% for Co in Cu, Rh, Ir, W and Co2Si, whose electronic state seems to switch on the way. A band of 11 images changed it by at most 5% in five crooked jumps, and twice the broadening raised Mo's by 11%. On unrelaxed jumps in PBEsol, a rough second route through the program's own linear response gave the force at the top within about 15% in Cu and Al and 35% in Mo. The single relaxation time is untested, and matters most where electrons and holes nearly cancel.", "lab check": "This method missed its lab check. Against 14 firmly measured effective charges times resistivities, nearly all in noble or simple metals, the main method had the wrong sign in 1 (sodium, whose cold cell distorted), and erred by a factor of 1.7 on average, with a wrong sign counted as tenfold. Against 14 less certain ones it had the wrong sign in 4, and the factor was 3.3. In transition metals its sign was wrong in 3 of 4. Most measurements include the direct force, and laboratories differ severalfold. We found none for Ru, Mo, Rh, Ir, W or a compound.", "host": {"formula": "RhAl", "structure": "CsCl type", "space group": "Pm-3m (221)", "a, b and c in r²SCAN, Å": [2.979, 2.979, 2.979]}, "jump": {"sites": "from the Rh site to another", "length, Å": 2.98, "in units of a, b and c": [1.0, 0.0, 0.0], "its path, in r²SCAN": "With its copies this jump leads through the whole crystal."}, "result": {"about": "K is the current's work over the whole jump, divided by the jump's length, the charge e and the current density. It's negative where the atom is pushed along the electrons' flow, towards the anode, and K over the metal's resistivity is the wind's part of this jump's effective charge Z*. The field's direct force isn't in it. An element's measured Z* combines all the jumps that carry it through the crystal, and a solute's also has the flow of vacancies around it.", "the wind's coefficient K, in µΩ·cm, for a current along the jump": {"r²SCAN": 82, "PBEsol": 78, "RPBE": 83, "LAK": 87}, "K with the Fermi level 0.05 eV lower and higher, in r²SCAN": [66, 98], "direction": "As calculated, with the current along the jump, the wind pushes it against the electrons' flow in each method, and their range is 11% of their mean. K's real sign may be the opposite, since this method often had the wrong sign against the few, uncertain measurements in transition metals. This record's doubts may reach the sign too.", "the size of its mean force at 10 MA/cm², in r²SCAN, eV/µm": 0.082, "the highest energy over the start, with no current, eV": {"r²SCAN": 3.57, "PBEsol": 3.51, "RPBE": 3.14}, "rates": {"about": "The common logarithm of (kT/h) exp(−E/kT), per second, for this jump once the vacancy is there, with the highest energy as E. The prefactor is assumed, so it may be a power of ten or two off. In our tests, larger cells changed such barriers by up to 7%, or by up to about 2.5 powers of ten at 105 °C.", "105 °C": {"r²SCAN": -34.7, "PBEsol": -33.9, "RPBE": -29.0}, "400 °C": {"r²SCAN": -13.6, "PBEsol": -13.1, "RPBE": -10.4}}}, "along the path, in r²SCAN": {"the atom's progress along the jump at each image, Å": [-0.03, 0.2, 0.48, 0.81, 1.15, 1.49, 1.83, 2.17, 2.5, 2.78, 3.01], "energy at each image, eV": [0.0, 0.34, 1.2, 2.3, 3.21, 3.57, 3.21, 2.3, 1.2, 0.34, 0.0], "K in each stretch between images, µΩ·cm": [137, 240, 231, -24, -128, -129, -24, 231, 240, 137], "its nearest atoms in r²SCAN, Å": {"at the start": ["4 Al at 2.56", "4 Al at 2.57", "5 Rh at 2.97"], "at the top": ["4 Al at 2.32"]}, "the whole defect's resistivity, µΩ·cm per at.%": {"by our script, with Ziman's formula, along the jump": {"at the middle image": 40.1}}}, "doubts": ["Some of these results are doubtful; see the notes after them."], "series": ["The electrons' wind on the host atoms in conductors for wiring"], "structures, in r²SCAN": {"crystal": {"primitive vectors, Å": [[2.979, 0.0, 0.0], [0.0, 2.979, 0.0], [0.0, 0.0, 2.979]], "atoms, Å": ["Rh 0 0 0", "Al 1.4895 1.4895 1.4895"], "supercell, in primitive vectors": [[3, 0, 3], [0, 3, 3], [-3, 0, 3]]}, "the jump's two sites, Å": [[0.0, 0.0, 0.0], [2.979, 0.0, 0.0]], "the atom and its nearest at the start, from its first site": ["Rh -0.033 0 0", "Al -1.485 -1.488 1.488", "Al -1.486 1.488 -1.488", "Al -1.486 1.488 1.488", "Al -1.485 -1.488 -1.488", "Al 1.551 1.429 1.429", "Al 1.549 1.43 -1.43", "Al 1.549 -1.43 -1.43", "Al 1.551 -1.43 1.429", "Rh -2.999 0 0", "Rh 0.008 0 2.971", "Rh 0.008 0 -2.972", "Rh 0.008 2.972 0", "Rh 0.008 -2.972 0"], "the atom and its nearest at the top, from its first site": ["Rh 1.49 0 0", "Al 1.491 1.643 1.643", "Al 1.488 1.643 -1.643", "Al 1.488 -1.643 -1.643", "Al 1.491 -1.643 1.643", "Rh 2.974 0 -2.98", "Rh 0.005 0 2.98", "Rh 2.975 2.98 0", "Rh 0.004 2.98 0", "Rh 0.004 -2.98 0", "Rh 2.975 -2.98 0", "Rh 0.002 0 -2.982", "Rh 2.976 0 2.982", "Al 4.411 1.431 -1.431", "Al 4.411 -1.431 -1.431", "Al -1.432 -1.431 1.431", "Al -1.432 1.431 1.431", "Al 4.412 1.432 1.432", "Al 4.412 -1.432 1.432", "Al -1.433 1.432 -1.432", "Al -1.433 -1.432 -1.432"]}, "notes_on_the_results": {"doubts": ["Our script's resistivity of the defect at rest is 76% above that of the program's own solver, so its models or its single relaxation time may not suit this case."]}, "run_times": ["r²SCAN relaxation of the perfect crystal (2 atoms): 7 s on 8 vCPUs (AMD EPYC).", "r²SCAN relaxations and nudged elastic band in the DFT code (107 atoms): 2,714 s on 16 vCPUs (AMD EPYC).", "r²SCAN single points along a jump, with their models in local orbitals, in the DFT code (107 atoms): 2,550 s on 32 vCPUs (Intel Xeon).", "PBEsol stresses of the perfect crystal, for its volume, in the DFT code (2 atoms): 11 s on 8 vCPUs (AMD EPYC).", "PBEsol single points along a jump, with their models in local orbitals, in the DFT code (107 atoms): 3,663 s on 32 vCPUs (Intel Xeon).", "RPBE stresses of the perfect crystal, for its volume, in the DFT code (2 atoms): 11 s on 8 vCPUs (AMD EPYC).", "RPBE single points along a jump, with their models in local orbitals, in the DFT code (107 atoms): 963 s on 32 vCPUs (Intel Xeon).", "LAK stresses of the perfect crystal, for its volume, in the DFT code (2 atoms): 11 s on 8 vCPUs (AMD EPYC).", "LAK single points along a jump, with their models in local orbitals, in the DFT code (107 atoms): 2,628 s on 32 vCPUs (Intel Xeon).", "r²SCAN residual resistivity in the DFT code (107 atoms): 77 s on 16 vCPUs (AMD EPYC)."]}